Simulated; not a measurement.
{"formula": "MnPd8Ge2", "space_group": "Cm", "property": "altermagnetism and spin splitting", "method": {"name": "r²SCAN", "program": "dft", "known_error": "Its classing of a given order agreed with a second analysis for all 137 antiferromagnets in our tests, so it is as sure as the calculated order and structure."}, "notes": ["These values belong to the calculated collinear order, which may well not be the real one, and another order would have others.", "The remaining notes are on the crystal's structure and ground state.", "r²SCAN can give a metal moments that are too large, or that the real one lacks, and can choose the wrong order."], "caution": "The crystal's structure or ground state is in some doubt; see the notes after the results.", "structure": {"cell": {"a": 6.934, "b": 12.867, "c": 4.653, "beta": 126.01}, "sites": [["Mn", "2a", 0, 0, 0], ["Pd", "2a", 0.3569, 0, 0.6948], ["Pd", "2a", 0.5838, 0, 0.4024], ["Pd", "4b", 0.246, 0.3077, 0.7658], ["Pd", "4b", 0.2593, 0.1719, 0.2526], ["Pd", "4b", 0.4674, 0.3827, 0.4727], ["Ge", "4b", 0.0284, 0.3392, 0.0457]], "relaxed_in": "r²SCAN", "starting_structure": "a calculated one from the Alexandria database"}, "values": {"is_altermagnet": false, "largest_spin_moment_within_a_sphere_μB": 4.17}, "ground_state": {"method": "r²SCAN", "program": "dft", "energy_above_hull_meV_per_atom": 58, "magnetic_order": "antiferromagnetic", "kind_of_order_is_decided_in_this_method": false}, "notes_on_the_results": {"notes": ["In the calculated order, spins are parallel out to 6.93 Å, and opposed in all of the Mn–Mn pairs at 7.31 Å and in all at 7.49 Å. The real crystal's pattern can be another.", "It isn't an altermagnet, since a translation takes one spin's atoms to the other's, which makes the two spins' bands the same at every k-point. None of the orders that were searched is one.", "The remaining notes are on the crystal's structure and ground state.", "The magnetic order is undecided, since the lowest states are too close to rank with confidence."]}}